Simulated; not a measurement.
{"formula": "TlH2PO3", "space_group": "Pna2_1", "property": "relaxed structure and formation energy", "method": {"name": "r²SCAN", "program": "our DFT code", "known_error": "On oxides and halides in our tests, it missed measured formation enthalpies by 0.07 eV per atom and volumes by 1% on average. Its competing phases and elements may have used one too. Put on one zero, their energies agreed within 0.13 meV per atom in nine of ten, but about one magnetic run in fifty ended in another state."}, "notes": ["A learned potential took the relaxation's first steps, and DFT finished it. No distortion of lower symmetry was looked for, except any that an order of spins or orbitals brings, so the crystal may be unstable against one.", "The values with spin–orbit coupling rest on a further run, with no atom moved. All the others leave it out. In our tests on six compounds, our DFT code and VASP differed by 0.01 eV per atom on average in the coupling's effect on the formation energy.", "The hull is built from a list of measured and predicted phases of these elements, in the same method. Most of those were relaxed by a learned potential and then loosely by DFT, which in a few left the potential's cell as it was.", "Without spin–orbit coupling, which lowers free atoms of Tl, Pb, Bi and Po, the cohesive energy is too high.", "The formation energy leaves out zero-point energy, which matters with so much hydrogen.", "A label such as H1 counts that element's sites, in the structure's order.", "The formation energy is relative to hcp Tl, H₂ molecules, black P (measured enthalpies usually start from red P or else from white P, which lies higher) and O₂ molecules.", "Our list of phases has no other structure of this formula, so none was compared.", "The gap in r²SCAN is typically 20 to 30% too narrow, by our tests.", "With spin–orbit coupling a gap in r²SCAN is usually too narrow, so it needn't be nearer the real one than the gap without."], "structure": {"cell": {"a": 6.655, "b": 6.842, "c": 8.879}, "sites": [["Tl", "4a", 0.0079, 0.0556, 0], ["H", "4a", 0.0543, 0.3917, 0.3688], ["H", "4a", 0.2186, 0.6969, 0.2185], ["P", "4a", 0.0333, 0.5091, 0.747], ["O", "4a", 0.1334, 0.6535, 0.6438], ["O", "4a", 0.1491, 0.5885, 0.1606], ["O", "4a", 0.1671, 0.3507, 0.8133]], "relaxed_in": "r²SCAN", "before_relaxation": {"source": "a calculated one from the Materials Cloud three-dimensional crystals database, as copied in the data set Massive Atomic Diversity", "space_group": "Pna2_1", "cell": {"a": 6.564, "b": 6.769, "c": 8.982}, "sites": [["Tl", "4a", 0.0045, 0.0527, 0], ["H", "4a", 0.0537, 0.3851, 0.3651], ["H", "4a", 0.228, 0.7065, 0.2243], ["P", "4a", 0.0309, 0.509, 0.7435], ["O", "4a", 0.1355, 0.6514, 0.6378], ["O", "4a", 0.1551, 0.5934, 0.1619], ["O", "4a", 0.1693, 0.3497, 0.8129]]}}, "values": {"formation_energy_eV_per_atom": -1.426, "energy_above_hull_meV_per_atom": 9, "cohesive_energy_eV_per_atom": 4.09, "band_gap_eV": 4.14, "gap_is_direct": true, "least_direct_gap_eV": 4.14, "density_g_per_cm3": 4.69, "volume_Å3_per_atom": 14.44, "magnetic_order": "none", "formation_energy_with_spin_orbit_eV_per_atom": -1.4, "band_gap_with_spin_orbit_eV": 3.92, "least_direct_gap_with_spin_orbit_eV": 3.92, "dimensions_of_bonding": 3, "is_polar": true, "nearest_neighbours_Å": {"H–O": 1.01, "H–P": 1.4, "P–O": 1.5, "Tl–O": 2.54}, "neighbours": {"Tl": "5 O at 2.54 to 2.95 Å", "H1": "1 P at 1.40 Å", "H2": "1 O at 1.01 Å, facing 1 O at 1.55 Å (O–H···O 176°)", "P": "1 H at 1.40 Å and 3 O (1 at 1.50, 1 at 1.52 and 1 at 1.58 Å)", "O1 and O3": "1 P at 1.50 to 1.52 Å and 2 Tl at 2.54 to 2.88 Å", "O2": "1 H at 1.01 Å, 1 P at 1.58 Å and 1 Tl at 2.95 Å (P–O–Tl 136°)"}, "lowest_mixture_of_other_formulas": [{"formula": "TlH2PO4", "space_group": "P2_1/c", "share_of_atoms": 0.714, "formation_energy_eV_per_atom": -1.667, "structure_is_from": "the Materials Project"}, {"formula": "PH3", "space_group": "Pnma", "share_of_atoms": 0.143, "formation_energy_eV_per_atom": -0.032, "structure_is_from": "our own calculations"}, {"formula": "Tl3PO4", "space_group": "P6_3", "share_of_atoms": 0.143, "formation_energy_eV_per_atom": -1.68, "structure_is_from": "the Materials Project"}], "energy_above_that_mixture_meV_per_atom": 9}, "measured": ["Measured: volume 14.14 Å³/atom (150 K, diffraction)."], "notes_on_the_results": {"notes": ["Through its 5 O, Tl shares edges with 2 Tl, and corners with 5 P. Through its 3 O, P shares corners with 5 Tl.", "No moments survive from a start with parallel spins.", "The band gap is direct, at Γ. The valence bands are as high at a point near k = (0.03, 0.14, 0.04), to within 0.01 eV. Here k is in the reciprocal axes of the conventional cell."]}, "run_times": {"relaxation_and_ground_state": ["The learned potential PET-MAD, first guess at the structure, which DFT may not use (28 atoms): 19 s on 4 vCPUs (AMD EPYC).", "Our DFT code, r²SCAN single point, 2 runs (28 atoms): 17 s (3×3×3 k-mesh) and 30 s (24 k-points, spin-polarised) on 4 vCPUs (AMD EPYC).", "Our DFT code, r²SCAN relaxation, 2 runs (28 atoms): 15 s (96 k-points, 2 steps) and 28 s (24 k-points, 10 steps) on 16 vCPUs (AMD EPYC).", "Our DFT code, r²SCAN single point with band energies (28 atoms, 24 k-points, bands at 52 k-points): 19 s on 16 vCPUs (AMD EPYC).", "Our DFT code, r²SCAN single point with band energies, 2 runs (28 atoms, 24 k-points): 19 s (bands at 6 k-points) and 20 s (bands at 5 k-points) on 4 vCPUs (AMD EPYC).", "Our DFT code, r²SCAN+SOC single point with band energies, 2 runs (28 atoms, 3×3×3 k-mesh): 24 s (with a search for the band edges over many further k-points) and 28 s (bands at 14 k-points) on 16 vCPUs (AMD EPYC).", "Together these used 37 vCPU-minutes."]}}